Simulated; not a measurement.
{"formula": "Ag3Bi3AlS8", "space_group": "R-3m", "property": "orbital make-up of the electronic states", "method": {"name": "r²SCAN, with Löwdin's projections of the states", "program": "our DFT code", "known_error": "In our tests on 61 crystals, our DFT code and VASP agreed within 0.05 eV on a centre and 1 point on a share nine times in ten, but another choice of orbitals often changes a share by 10 to 60% of itself, and typically moves a centre by 0.1 eV, or by 0.3 for an early metal's d and 0.7 for a metal's p."}, "notes": ["Our DFT code projects the states on free atoms' orbitals, made orthogonal by Löwdin's method, and our own script averages over energy, so counts and shares are approximate.", "A shell's centre is the mean energy of the middle 80% of its filled states, over all its element's atoms, and its marks are the means around their 10% and 90% points. Its count includes its share of the bonds, so a formally empty shell has one too.", "Energies are from the Fermi level, and states are counted down to −12 eV, or −17 for Bi 6s, Bi 6p, Al 3p and S 3p. A shell may have gaps between its marks, so its centre is a mean and needn't be a level. Weight in a distant band can pull a mark far out, and the centre too.", "Densities of states are of both spins, and are converged to about 5%, except beside narrow peaks and in dips. Those at the Fermi level are averaged over about 0.1 eV, so beside a steep edge they take in its tail.", "The rest of the states lies in shells that aren't named, such as most elements' outer s, or in no orbital, as between the atoms. Most metals' empty p shells aren't projected on, so their neighbours' counts and shares take in part of that weight.", "These states are calculated without spin–orbit coupling, which would split Bi 6p."], "values": {"filled_shells": {"Ag 4d": {"electrons_per_atom": 9.8, "centre_eV": -3.45, "lower_mark_eV": -4.7, "upper_mark_eV": -1.8}, "Bi 6s": {"electrons_per_atom": 1.9, "centre_eV": -10.39, "lower_mark_eV": -14.2, "upper_mark_eV": -3.5}, "Bi 6p": {"electrons_per_atom": 2.2, "centre_eV": null, "lower_mark_eV": null, "upper_mark_eV": -1.5}, "Al 3p": {"electrons_per_atom": 1.7, "centre_eV": null, "lower_mark_eV": null, "upper_mark_eV": -2.2}, "S 3p": {"electrons_per_atom": 4.7, "centre_eV": -2.97, "lower_mark_eV": -5.5, "upper_mark_eV": -0.8}}, "states_at_the_fermi_level_per_eV_per_atom": 0.29, "mean_states_per_eV_per_atom_in_ranges_from_the_fermi_level": {"−1.5 to 0 eV": 0.54, "−0.3 to 0 eV": 0.34, "0 to 0.3 eV": 0.21, "0 to 1.5 eV": 0.045}, "shares_at_the_fermi_level_percent": {"S 3p": 69, "Ag 4d": 16, "Bi 6s": 9, "Bi 6p": 3, "the rest": 3}, "states_at_the_fermi_level_per_eV_per_atom_of_its_element": {"Ag 4d": 0.23, "Bi 6s": 0.14, "Bi 6p": 0.044, "Al 3p": 0.006, "S 3p": 0.38}}, "structure": {"cell": {"a": 7.823, "c": 18.913}, "sites": [["Ag", "9d", 0.5, 0, 0.5], ["Bi", "9e", 0.5, 0, 0], ["Al", "3a", 0, 0, 0], ["S", "6c", 0, 0, 0.2467], ["S", "18h", 0.1474, 0.8526, 0.0778]], "relaxed_in": "r²SCAN", "starting_structure": "a calculated one from the Alexandria database"}, "ground_state": {"method": "r²SCAN", "program": "our DFT code", "energy_above_hull_meV_per_atom": 58, "magnetic_order": "none"}, "notes_on_the_results": {"notes": ["Part of Bi 6p lies far down, among the s bands, which pull its lower mark down to −12.6 eV, and can pull its centre too, which comes out at −4.71 eV, so neither is given as a value.", "Part of Al 3p lies far down, among the s bands, which pull its lower mark down to −13.5 eV, and can pull its centre too, which comes out at −7.43 eV, so neither is given as a value.", "Within 1.5 eV of the Fermi level the density of states, per eV and atom and averaged over about 0.1 eV, is highest (0.76) at the lower end of that range. Unaveraged, it is under 0.002, as in a gap or a very light band, from about +0.39 to +1.39 eV.", "The remaining notes are on the crystal's structure and ground state.", "The ground state's Fermi level lies about 0.4 eV below a gap of about 1.0 eV, with 1 hole between them for every 15 atoms."]}, "run_times": {"this_property": ["Our DFT code, r²SCAN single point with density of states (15 atoms, 6×6×6 k-mesh, 11×11×11 k-mesh for the density of states): 25 s on 16 vCPUs (AMD EPYC)."]}}